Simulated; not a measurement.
{"conductor": "CuAl2 (θ phase)", "grain_boundary": "asymmetric 31° boundary (-5 -3 4)/(-3 2 1)", "guest": "O", "series": ["One O atom in each repeat of the asymmetric 31° boundary (-5 -3 4)/(-3 2 1) of CuAl2 (θ phase)"], "method_of_the_energies": "Plane-wave PAW DFT in our DFT code, at 0 K, without vibrations or spin–orbit coupling. The periodic cell has 236 atoms, and two boundaries about 15 Å apart, which an inversion makes alike. r²SCAN relaxed its atoms (to 0.015 eV/Å, on a coarser mesh, and without the program's test for saddles) and its third vector. The energies are single points on a mesh of 18 k-points in the whole zone, in a single layer along the normal, with a Gaussian smearing of 0.15 eV extrapolated to none, and with the search for lower electronic states on. Those in PBEsol and RPBE are on r²SCAN's structures, scaled evenly to each method's own bulk volume. The plane waves fade out smoothly around 540 eV in r²SCAN, 510 eV in PBEsol and 510 eV in RPBE. The segregation energy is the cost of moving the guest to the boundary from the perfect crystal, so a negative one favours the boundary. In the perfect crystal the guest is taken as an added atom, and has the lowest of 2 forms that r²SCAN relaxed, in holes that a learned potential proposed. That cell is fixed, and has 144 sites and 66 k-points. Any of the host's formula units that are gained or lost count at the bulk's energy. The clean boundary has the same cutoffs and k-points.", "method_of_the_resistance": "Landauer transmission at zero bias between two semi-infinite perfect crystals, from plane-wave PAW DFT in our DFT code, in r²SCAN, PBEsol and LAK (the meta-GGA of Lebeda, Aschebrock and Kümmel), all on one structure. The junction's potential comes from a slab of 346 atoms, with about 15 Å or more of each crystal, k-points that span 38 Å or more, a Gaussian smearing of 0.1 eV and no search for lower electronic states. Each crystal's potential comes from a bulk run of its own. The plane waves fade out smoothly around 540 eV in r²SCAN, 510 eV in PBEsol and 570 eV in LAK. The conductance per area, G, is averaged over the electrons' energies at 300 K, with the atoms at rest, and is summed over 42 inequivalent k-points in r²SCAN, on a fixed mesh of 10×8. With G₁ and G₂ the perfect crystals' ballistic conductances, the specific resistance is 1/G − (1/G₁ + 1/G₂)/2, a formula that takes the arriving electrons' directions to be randomised. 1 fΩ m² is 10⁻¹⁵ Ω m². The junction is one boundary of the periodic cell, cut midway to the next on each side, and not relaxed again. The program's second, refined self-consistent run was left out.", "structure_found_by": "The clean boundary is the lowest that r²SCAN relaxed after a search on learned potentials. The learned potential PET-MAD relaxed one O atom in each of 199 of the boundary's holes, which gave 88 unlike sites that lie within 4 Å of its plane and beside a disturbed atom. This series takes that potential's three lowest, and others spread evenly over its ranks. This one was number 29 from the lowest, and r²SCAN relaxed it, with no annealing. The guests repeat with the cell.", "tests": "For three lone O and C atoms at such boundaries in Ru and Cu, finer meshes at the boundary changed the segregation energy by at most 0.025 eV (2.5%). A finer sum over k-points, with 15 Å of each crystal in place of 11, changed the added resistance by at most 3% of itself. Thicker grains weren't tested with a guest. Without one, grains about 1.7 times as thick changed the resistance by 7% in MoSi2, by 4% in Cu and by under 2% in seven other conductors. On 15 ordered grain boundaries in 11 conductors, 25 Å of each crystal in the slab changed the resistance by at most 0.5%. As a second code, SIESTA with TBtrans repeated 21 of our smaller general boundaries and faults in PBEsol, on the same structures and by the same formula. Of those, 9 had guests, and all were drawn at random. Our DFT code's whole resistance differed from SIESTA's by a median 0.9%, and by at most 19%.", "lab_check": "We found no usable measurement of what a known amount of an impurity adds to a boundary's resistance. On elemental metals' clean boundaries this method missed its lab check, as in earlier studies, since real polycrystals resisted up to several times as much. These energies haven't been compared with measurements.", "geometry": {"chosen": "At random, from the boundaries with unlike planes on the two sides that fit a small periodic cell, are turned by over 15° and lie over 10° from a symmetric one. It stands for a general boundary, but isn't a draw from a real film's.", "lower grain": {"plane": "(-5 -3 4)", "along_x": "[1 -3 -1]"}, "upper grain": {"plane": "(-3 2 1)", "along_x": "[-1 -1 -1]"}, "disorientation_deg": 31, "that_smallest_equivalent_rotation's_axis_from_the_boundary's_normal_deg": 90, "largest_strain_of_either_grain_in_the_plane_percent": 0.4, "r²SCAN_lattice_constants_A": [6.001, 6.001, 4.8]}, "guests_per_nm2": 0.91, "segregation_energy_eV": {"r²SCAN": 0.81, "PBEsol": 0.77, "RPBE": 0.7}, "resistance": {"r²SCAN": {"specific_resistance_fOhm_m2": 1.04, "conductance_per_fOhm_m2": 0.4769, "perfect_crystal's_ballistic_conductance_per_fOhm_m2": {"lower grain": 0.962, "upper grain": 0.933}, "percent_of_channels_reflected": {"lower grain": 50.4, "upper grain": 48.9}, "percent_that_must_reflect_for_want_of_a_channel_at_the_same_wavevector_of_this_cell": {"lower grain": 7.0, "upper grain": 4.0}, "change_in_the_resistance_on_every_other_k_point_percent": 1.5}, "PBEsol": {"specific_resistance_fOhm_m2": 0.97, "conductance_per_fOhm_m2": 0.5022, "perfect_crystal's_ballistic_conductance_per_fOhm_m2": {"lower grain": 0.995, "upper grain": 0.964}, "percent_of_channels_reflected": {"lower grain": 49.5, "upper grain": 47.9}, "percent_that_must_reflect_for_want_of_a_channel_at_the_same_wavevector_of_this_cell": {"lower grain": 6.0, "upper grain": 3.0}, "change_in_the_resistance_on_every_other_k_point_percent": 2.4}, "LAK": {"specific_resistance_fOhm_m2": 1.08, "conductance_per_fOhm_m2": 0.4642, "perfect_crystal's_ballistic_conductance_per_fOhm_m2": {"lower grain": 0.944, "upper grain": 0.915}, "percent_of_channels_reflected": {"lower grain": 50.8, "upper grain": 49.3}, "percent_that_must_reflect_for_want_of_a_channel_at_the_same_wavevector_of_this_cell": {"lower grain": 7.0, "upper grain": 4.0}, "change_in_the_resistance_on_every_other_k_point_percent": 1.3}}, "its_range_across_methods_as_percent_of_their_mean": 10.5, "resistivity_that_one_such_boundary_across_a_line_every_10_nm_would_add_uOhm_cm": {"r²SCAN": 10.4, "PBEsol": 9.7, "LAK": 10.8}, "the_clean_boundary": {"r²SCAN_energy_J_m2": 0.49, "specific_resistance_fOhm_m2": {"r²SCAN": 0.999, "PBEsol": 0.932, "LAK": 1.03}}, "added_resistance": {"fOhm_m2": {"r²SCAN": 0.042, "PBEsol": 0.039, "LAK": 0.044}, "as_percent_of_the_clean": {"r²SCAN": 4.2, "PBEsol": 4.2, "LAK": 4.3}, "agreement": "Every method has the resistance rise.", "fOhm_m2_on_every_other_k_point": {"r²SCAN": 0.051, "PBEsol": 0.046, "LAK": 0.053}}, "the_boundary": {"about": "In r²SCAN, against the perfect crystal with as many atoms. An atom is disturbed if its dozen or so nearest neighbours lie, as a root mean square, over 0.24 Å from their places on either side, where one of the wrong element counts as missing. Those counts, the distances and the holes are of the host's atoms alone. A guest's neighbours reach to 1.25 times its shortest bond to another element, allowing for the atoms' sizes.", "guests": [{"height_over_the_boundary's_plane_A": 0.3, "neighbours_A": [["Al", 1.84], ["Al", 1.84], ["Al", 1.89], ["Cu", 2.09]], "Voronoi_volume_A3": 10.9}], "the_guest_in_the_bulk": {"sort": "an added atom", "neighbours_A": [["Al", 1.92], ["Al", 1.92], ["Al", 1.92], ["Al", 1.92]], "Voronoi_volume_A3": 10.6}, "farthest_that_a_host_atom_moved_A": 0.42, "with_the_guests": {"repeat's_area_A2": 110.3, "excess_volume_A3_per_A2": 0.1, "disturbed_atoms_per_nm2": 44.4, "thickness_of_their_layer_A": 7.6, "change_in_pairs_within_2.96_A_per_nm2": {"Al–Al": 20.9, "Al–Cu": -3.6, "Cu–Cu": -0.9}, "shortest_distances_A": {"Al–Al": {"here": 2.62, "in_the_bulk": 2.7}, "Al–Cu": {"here": 2.37, "in_the_bulk": 2.56}, "Cu–Cu": {"here": 2.37, "in_the_bulk": 2.4}}, "roomiest_hole's_distance_to_its_atoms_A": {"here": 2.19, "in_the_bulk": 1.85}}, "clean": {"repeat's_area_A2": 110.3, "excess_volume_A3_per_A2": 0.05, "disturbed_atoms_per_nm2": 42.6, "thickness_of_their_layer_A": 7.5, "change_in_pairs_within_2.96_A_per_nm2": {"Al–Al": 19.9, "Al–Cu": -2.7, "Cu–Cu": -0.9}, "shortest_distances_A": {"Al–Al": {"here": 2.62, "in_the_bulk": 2.7}, "Al–Cu": {"here": 2.34, "in_the_bulk": 2.56}, "Cu–Cu": {"here": 2.35, "in_the_bulk": 2.4}}, "roomiest_hole's_distance_to_its_atoms_A": {"here": 2.13, "in_the_bulk": 1.85}}}, "structure": {"repeat_in_the_plane_A": [[9.7691, 0.0, 0.0], [3.799, 11.289, 0.0]], "lower_crystal": {"fills_the_heights_below_A": 0.0, "vectors_A": [[-9.7691, 0.0, 0.0], [-3.799, -11.289, 0.0], [3.1029, 3.6834, 0.7826]], "atoms_A": [["Cu", 4.945, 4.665, 0.39], ["Cu", 4.364, 6.385, 1.958], ["Al", 1.897, 4.62, -2.565], ["Al", 6.161, 6.907, 0.218], ["Al", 4.988, 5.257, -2.099], ["Al", 3.07, 6.271, -0.249]]}, "atoms_between_A": [["Al", 6.168, 6.91, 0.205], ["Al", 10.506, 5.02, 0.256], ["Cu", 4.942, 4.656, 0.384], ["Cu", 11.72, 10.312, 0.385], ["Al", 6.175, 9.969, 0.541], ["Al", 10.501, 8.082, 0.554], ["Al", 9.258, 10.608, 1.005], ["Al", 3.82, 8.711, 1.01], ["Cu", 1.26, 2.704, 1.172], ["Cu", 8.045, 8.379, 1.175], ["Al", 5.473, 2.322, 1.303], ["Al", 9.81, 0.475, 1.342], ["Al", 8.573, 2.971, 1.78], ["Al", 3.116, 1.094, 1.842], ["Cu", 4.368, 6.394, 1.936], ["Cu", 7.356, 0.741, 1.961], ["Al", 8.582, 6.048, 2.07], ["Al", 3.132, 4.149, 2.115], ["Al", 11.662, 6.674, 2.528], ["Al", 6.254, 4.752, 2.552], ["Cu", 10.457, 4.42, 2.753], ["Cu", 7.454, 10.113, 2.766], ["Al", 6.21, 7.905, 2.854], ["Al", 11.674, 9.756, 2.896], ["Al", 9.327, 8.487, 3.359], ["Al", 4.994, 10.409, 3.378], ["Cu", 3.761, 8.157, 3.479], ["Cu", 6.757, 2.444, 3.527], ["Al", 1.212, 2.119, 3.68], ["Al", 5.56, 0.201, 3.726], ["Al", 4.267, 2.689, 4.011], ["Al", 8.656, 0.88, 4.191], ["Cu", 9.835, 6.16, 4.246], ["Al", 4.224, 5.773, 4.327], ["Cu", 3.067, 0.502, 4.422], ["Al", 8.687, 3.786, 4.475], ["Al", 7.376, 6.435, 4.75], ["Cu", 6.229, 4.188, 5.052], ["Cu", 12.989, 9.941, 5.104], ["Al", 1.792, 4.542, 5.107], ["Al", 11.662, 7.758, 5.118], ["Al", 7.487, 9.473, 5.218], ["Al", 5.116, 8.302, 5.645], ["Al", 10.569, 10.21, 5.839], ["Cu", 9.267, 7.85, 5.862], ["Cu", 2.367, 2.243, 5.966], ["Al", 6.639, 1.801, 5.988], ["Al", 1.236, 0.006, 6.204], ["Al", 4.153, 3.864, 6.376], ["Cu", 5.559, 6.022, 6.405], ["Al", 9.309, 5.466, 6.594], ["Al", 4.208, 0.611, 6.641], ["Al", 9.844, 2.634, 6.842], ["Cu", 8.589, 0.438, 6.896], ["Al", 3.197, 6.374, 6.92], ["Al", 3.308, 9.264, 7.436], ["Al", 7.37, 7.514, 7.45], ["Cu", 8.96, 9.496, 7.536], ["Al", 10.777, 7.706, 7.874], ["Al", 6.63, 4.547, 7.971], ["Cu", 5.308, 2.415, 8.002], ["Al", 1.572, 4.671, 8.151], ["O", 7.609, 10.939, 8.224], ["Cu", 5.021, 7.487, 8.238], ["Al", 6.056, 9.966, 8.422], ["Al", 2.741, 2.334, 8.527], ["Al", 7.712, 2.081, 8.628], ["Cu", 4.103, 4.595, 8.675], ["Cu", 8.948, 4.294, 8.684], ["Al", 11.067, 10.434, 8.733], ["Al", 0.249, 0.377, 9.137], ["Al", 4.929, 0.456, 9.438], ["Cu", 2.776, 6.456, 9.492], ["Cu", 7.669, 6.226, 9.581], ["Al", 8.864, 8.425, 9.839], ["Al", 3.918, 8.632, 9.999], ["Cu", 6.439, 8.272, 10.227], ["Al", 10.11, 6.002, 10.269], ["Cu", 11.282, 8.341, 10.342], ["Al", 10.11, 2.979, 10.377], ["Al", 5.23, 6.041, 10.39], ["Al", 5.205, 3.066, 10.433], ["Al", 2.699, 4.327, 10.896], ["Al", 7.605, 4.189, 10.935], ["Cu", 5.282, 10.338, 10.984], ["Cu", 10.066, 10.31, 11.033], ["Al", 2.623, 1.315, 11.048], ["Al", 7.525, 1.244, 11.152], ["Al", 7.621, 9.985, 11.778], ["Cu", 9.977, 0.925, 11.783], ["Al", 12.477, 10.079, 11.867], ["Cu", 5.061, 0.923, 11.868], ["Al", 7.662, 6.875, 12.016], ["Al", 2.801, 6.931, 12.03], ["Al", 5.199, 8.196, 12.512], ["Al", 10.006, 8.177, 12.522], ["Cu", 3.885, 2.874, 12.617], ["Cu", 8.809, 2.849, 12.661], ["Al", 10.047, 5.062, 12.754], ["Al", 5.157, 5.048, 12.824], ["Al", 1.465, 2.556, 13.339], ["Al", 6.342, 2.56, 13.36], ["Cu", 2.706, 4.807, 13.438], ["Cu", 7.604, 4.785, 13.445], ["Al", 5.262, 10.818, 13.534], ["Al", 10.136, 10.819, 13.579], ["Al", 8.719, 0.753, 14.057], ["Al", 3.814, 0.758, 14.066], ["Cu", 11.289, 6.758, 14.206], ["Cu", 6.415, 6.744, 14.226], ["Al", 7.657, 8.974, 14.275], ["Al", 12.542, 8.981, 14.297], ["Al", 8.846, 6.471, 14.912], ["Al", 3.965, 6.476, 14.918], ["Cu", 5.223, 8.705, 14.983], ["Cu", 10.091, 8.693, 14.993], ["Al", 3.971, 3.402, 15.124], ["Al", 8.866, 3.391, 15.139]], "upper_crystal": {"fills_the_heights_above_A": 15.386, "vectors_A": [[-4.8846, 0.0, 0.0], [1.0856, -11.289, 0.0], [-2.3837, 3.8727, 1.57]], "atoms_A": [["Cu", 11.28, 6.756, 14.209], ["Cu", 10.091, 8.695, 14.992], ["Al", 8.858, 3.403, 15.136], ["Al", 10.012, 8.176, 12.495], ["Al", 10.031, 5.11, 12.711], ["Al", 8.839, 6.469, 14.921]]}}, "run_times": ["relaxations of the guest in the boundary's holes, on the learned potential PET-MAD (236 atoms): 682 s on 32 vCPUs (AMD EPYC).", "r²SCAN relaxation of the boundary with its guest, in our DFT code (236 atoms): 337 s on 16 vCPUs (Intel Xeon).", "r²SCAN single points of the grains' perfect crystals, in our DFT code (6 atoms): 6 s on one H200.", "r²SCAN relaxation of the clean boundary, in our DFT code (234 atoms): 15 s on one H200.", "relaxations of the guest in the perfect crystal's holes, on the learned potential PET-MAD (145 atoms): 331 s on 32 vCPUs (AMD EPYC).", "r²SCAN relaxation of the guest in the perfect crystal, in our DFT code, 2 runs (145 atoms): 13 to 18 s each on one H200.", "r²SCAN single point of the perfect supercell, in our DFT code, 2 runs (144 atoms): 9 to 60 s each on one H200.", "r²SCAN single point of the guest in the perfect crystal, in our DFT code (145 atoms): 54 s on one H200.", "PBEsol relaxation of the bulk, in our DFT code (6 atoms): 36 s on 16 vCPUs (AMD EPYC).", "PBEsol single point of the guest in the perfect crystal, in our DFT code (145 atoms): 36 s on one H200.", "PBEsol single point of the perfect supercell, in our DFT code (144 atoms): 23 s on one H200.", "RPBE relaxation of the bulk, in our DFT code (6 atoms): 35 s on 16 vCPUs (AMD EPYC).", "RPBE single point of the guest in the perfect crystal, in our DFT code (145 atoms): 38 s on one H200.", "RPBE single point of the perfect supercell, in our DFT code (144 atoms): 26 s on one H200.", "r²SCAN single point of the bicrystal with its guests, in our DFT code (236 atoms): 946 s on 32 vCPUs (AMD EPYC).", "r²SCAN single points of the grains' perfect crystals, in our DFT code (6 atoms): 16 s on one H100.", "PBEsol single point of the bicrystal with its guests, in our DFT code (236 atoms): 646 s on 32 vCPUs (Intel Xeon).", "PBEsol single points of the grains' perfect crystals, in our DFT code (6 atoms): 13 s on one H100.", "RPBE single point of the bicrystal with its guests, in our DFT code (236 atoms): 810 s on 32 vCPUs (AMD EPYC 9755).", "RPBE single points of the grains' perfect crystals, in our DFT code (6 atoms): 15 s on one H100.", "r²SCAN single point of the bicrystal, in our DFT code (234 atoms): 45 s on one H100.", "PBEsol single point of the bicrystal, in our DFT code (234 atoms): 30 s on one H100.", "RPBE single point of the bicrystal, in our DFT code (234 atoms): 33 s on one H100.", "r²SCAN transmission in our DFT code, 2 runs (345 to 346 atoms): 147 to 157 s each on one H100.", "PBEsol transmission in our DFT code, 2 runs (345 to 346 atoms): 131 to 136 s each on one H100.", "LAK transmission in our DFT code, 2 runs (345 to 346 atoms): 161 to 163 s each on one H100.", "r²SCAN relaxation of the boundary with its guests taken out again, in our DFT code (234 atoms): 233 s on 16 vCPUs (Intel Xeon 6975P-C)."]}